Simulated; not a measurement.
{"formula": "AgBiW2O8", "space_group": "C2/m", "property": "band gap", "method": {"name": "HSE06, without phonons or spin–orbit coupling, but for the values that name the coupling", "program": "dft", "known_error": "In our tests on 25 oxides of early transition metals to which it gave 2 to 4 eV, HSE06 missed the measured gap, mostly an edge of absorption, by 0.4 eV on average, and was usually too wide."}, "notes": ["HSE06's band edges were sought on its k-mesh, at points where the ground state's bands lie at or near their edges, and where its own levels pointed to a narrower gap. So a place that symmetry doesn't fix is usually taken from those bands, and is only rough.", "The change that spin–orbit coupling makes to the gap is from HSE06 made self-consistent with it.", "Coordinates of k are in the reciprocal axes of the conventional cell."], "structure": {"cell": {"a": 10.182, "b": 11.058, "c": 7.27, "beta": 128.22}, "sites": [["Ag", "4i", 0.1974, 0, 0.5128], ["Bi", "4g", 0, 0.2147, 0], ["W", "4h", 0, 0.3412, 0.5], ["W", "4i", 0.2837, 0, 0.0199], ["O", "4i", 0.0596, 0, 0.8401], ["O", "4i", 0.4798, 0, 0.66], ["O", "8j", 0.0547, 0.2437, 0.3631], ["O", "8j", 0.1733, 0.3752, 0.0956], ["O", "8j", 0.2231, 0.3789, 0.7644]], "relaxed_in": "r²SCAN", "starting_structure": "a calculated one from the Materials Project"}, "values": {"band_gap_eV": 3.91, "gap_type": "indirect", "valence_top_at": "zone-boundary point k = (1, 0, −0.5)", "conduction_bottom_at": "zone-boundary point k = (0, 1, 0)", "least_direct_gap_eV": 3.99, "least_direct_gap_at": "near k = (0.75, 0, −0.67)", "band_gap_with_spin_orbit_eV": 3.36, "least_direct_gap_with_spin_orbit_eV": 3.5}, "ground_state": {"method": "r²SCAN", "program": "dft", "energy_above_hull_meV_per_atom": 0, "band_gap_eV": 2.92, "band_gap_with_spin_orbit_eV": 2.42, "magnetic_order": "none"}, "run_times": {"this_property": ["HSE06 single point with band energies, 2 runs (24 atoms, bands at 4 k-points): 70 s (18 k-points) and 99 s (32 k-points) on 16 vCPUs (AMD EPYC).", "HSE06+SOC single point with band energies (24 atoms, 18 k-points, bands at 4 k-points): 7.8 min on 32 vCPUs (Intel Xeon).", "Together these used 4.9 vCPU-hours."]}}